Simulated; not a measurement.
{"formula": "Yb2Ga", "space_group": "Pnma", "property": "orbital make-up of the electronic states", "method": {"name": "r²SCAN, with Löwdin's projections of the states", "program": "our DFT code", "known_error": "In our tests on 61 crystals, our DFT code and VASP agreed within 0.05 eV on a centre and 1 point on a share nine times in ten, but another choice of orbitals often changes a share by 10 to 60% of itself, and typically moves a centre by 0.1 eV, or by 0.3 for an early metal's d and 0.7 for a metal's p."}, "notes": ["Our DFT code projects the states on free atoms' orbitals, made orthogonal by Löwdin's method, and our own script averages over energy, so counts and shares are approximate.", "A shell's centre is the mean energy of the middle 80% of its filled states, over all its element's atoms, and its marks are the means around their 10% and 90% points. Its count includes its share of the bonds, so a formally empty shell has one too.", "Energies are from the Fermi level, and states are counted down to −12 eV, or −17 for Yb 5d, Ga 4s and Ga 4p. A shell may have gaps between its marks, so its centre is a mean and needn't be a level. Weight in a distant band can pull a mark far out, and the centre too.", "Densities of states are of both spins, and are converged to about 5%, except beside narrow peaks and in dips. Those at the Fermi level are averaged over about 0.1 eV, so beside a steep edge they take in its tail.", "The rest of the states lies in shells that aren't named, such as most elements' outer s, or in no orbital, as between the atoms. Most metals' empty p shells aren't projected on, so their neighbours' counts and shares take in part of that weight.", "The d shell of Yb is wide enough to take in part of the neighbours' states, so its weight in the filled states and at the Fermi level can be too high.", "These states are calculated without spin–orbit coupling, which would split Yb 4f.", "The remaining notes are on the crystal's structure and ground state.", "r²SCAN binds trivalent Yb too weakly, by about 0.6 eV for each Yb atom beyond its usual error, and divalent YbCl₂ by 0.4, in our tests against measurement. It also puts Yb's filled 4f levels too high, which narrows the gap of a compound of divalent Yb or closes it."], "caution": "The crystal's structure or ground state is in some doubt; see the notes after the results.", "structure": {"cell": {"a": 6.876, "b": 4.927, "c": 9.181}, "sites": [["Yb", "4c", 0.026, 0.25, 0.195], ["Yb", "4c", 0.1683, 0.25, 0.5716], ["Ga", "4c", 0.231, 0.25, 0.8935]], "relaxed_in": "r²SCAN", "starting_structure": "a calculated one from the Materials Project"}, "values": {"filled_shells": {"Yb 5d": {"electrons_per_atom": 1.6, "centre_eV": -2.12, "lower_mark_eV": -6.1, "upper_mark_eV": -0.3}, "Yb 4f": {"electrons_per_atom": 13.7, "centre_eV": -0.35, "lower_mark_eV": -0.5, "upper_mark_eV": -0.2}, "Ga 4s": {"electrons_per_atom": 1.0, "centre_eV": -6.11, "lower_mark_eV": -6.9, "upper_mark_eV": -4.2}, "Ga 4p": {"electrons_per_atom": 2.2, "centre_eV": -1.45, "lower_mark_eV": -3.0, "upper_mark_eV": -0.4}}, "states_at_the_fermi_level_per_eV_per_atom": 1.62, "mean_states_per_eV_per_atom_in_ranges_from_the_fermi_level": {"−1.5 to 0 eV": 6.83, "−0.3 to 0 eV": 10.08, "0 to 0.3 eV": 0.96, "0 to 1.5 eV": 0.66}, "shares_at_the_fermi_level_percent": {"Yb 4f": 53, "Yb 5d": 25, "Ga 4p": 19, "the rest": 3}, "states_at_the_fermi_level_per_eV_per_atom_of_its_element": {"Yb 5d": 0.61, "Yb 4f": 1.29, "Ga 4s": 0.013, "Ga 4p": 0.92}}, "ground_state": {"method": "r²SCAN", "program": "our DFT code", "energy_above_hull_meV_per_atom": 0, "magnetic_order": "none"}, "notes_on_the_results": {"notes": ["Within 1.5 eV of the Fermi level the density of states, per eV and atom and averaged over about 0.1 eV, is highest (33.20) at −0.35 eV. It stays above half of that from −0.47 to −0.23 eV. Within 1.5 eV of the Fermi level it is lowest (0.23) at +0.55 eV.", "The remaining notes are on the crystal's structure and ground state.", "Spin–orbit coupling takes the ground state's density of states at the Fermi level from 1.62 to 3.55 per eV per atom. So large a change may come from a sharp peak, and is then unreliable."]}, "run_times": {"this_property": ["Our DFT code, r²SCAN single point with density of states (12 atoms, 140 k-points, 910-point k-mesh for the density of states): 57 s on 16 vCPUs (AMD EPYC)."]}}